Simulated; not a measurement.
{"formula": "Sr3MgGeN4", "space_group": "Pnna", "property": "lattice thermal conductivity", "of": {"temperature_K": 600}, "method": {"name": "the phonons' Boltzmann equation with three-phonon, four-phonon and isotope scattering, and wave-like tunnelling between branches, on forces from r²SCAN", "program": "The DFT code, phono3py 4.13 and FourPhonon 1.3, with our own scripts for the force constants", "known_error": "In our test of r²SCAN near 300 K on 7 crystals with such strongly damped phonons, it was typically a factor of 1.4 from the measured value, and mostly too low."}, "notes": ["The conductivity is a mean over directions, for the perfect lattice as it is at 0 K, whether or not that survives to this temperature.", "The force constants were fitted to the forces in 40 randomly displaced supercells, with Born charges found by perturbation theory with r²SCAN.", "The strongest bonds set the cubic forces' share, which says little of a loosely held atom.", "The carriers' medians are weighted by the heat that each mode carries, and that of the free path needn't be the product of the other two. These medians follow whichever modes still carry the heat, so more scattering can raise them.", "Branches are counted from the lowest at each wavevector.", "The phonons' mesh has 175 wavevectors, and a listed mode's share of the heat is that of all its equivalent wavevectors together. The modes nearest Γ also stand for the longer waves that the mesh misses, so their shares, and those of the lowest frequencies, depend on the mesh.", "Tunnelling between branches is in the conductivity, and is left out of the shares of the heat and of the medians.", "An element's sites are numbered in the order in which the structure lists them.", "Wavevectors q are in the reciprocal axes of the conventional cell.", "The remaining notes are on the crystal's structure and ground state.", "The gap in r²SCAN is typically 20 to 30% too narrow, by our tests."], "caution": "Some of these results are doubtful; see the notes after them.", "values": {"conductivity_W_per_m_K": 2.1, "conductivity_by_axis_W_per_m_K": {"a": 2.1, "b": 2.3, "c": 1.7}, "isotopically_pure_conductivity_W_per_m_K": 2.1, "conductivity_in_100_nm_grains_W_per_m_K": 1.7, "conductivity_by_axis_within_one_100_nm_grain_W_per_m_K": {"a": 1.7, "b": 2.0, "c": 1.4}, "frequency_below_which_heat_is_carried_in_100_nm_grains_cm-1": {"50%": 59, "90%": 312}, "percent_of_heat_by_the_lowest_three_branches_in_100_nm_grains": 49, "lattice_thermal_diffusivity_mm2_per_s": 0.87, "isochoric_heat_capacity_MJ_per_m3_K": 2.39, "heat_carriers": {"median_free_path_nm": 16, "median_speed_km_per_s": 2.7, "median_lifetime_ps": 5.6, "percent_of_heat_capacity_that_carries_half_the_heat": 0.54}, "frequency_below_which_heat_is_carried_cm-1": {"50%": 53, "90%": 224}, "percent_of_heat_by_frequency_cm-1": {"0 to 50": 48, "50 to 100": 30, "100 to 150": 7, "150 to 200": 4, "200 to 250": 2, "250 to 300": 1, "300 to 350": 1, "350 to 400": 3, "over 400": 5}, "percent_of_heat_by_branch": {"1": 21, "2": 22, "3": 12, "4": 14, "5": 1, "6": 2, "7 to 108": 28}, "modes_that_carry_the_most_heat": [{"branch": 4, "at": "q = (1/7, 0, 0)", "equivalent_wavevectors": 2, "frequency_cm-1": 48, "speed_km_per_s": 5.9, "lifetime_ps": 13, "percent_of_heat": 4.8}, {"branch": 4, "at": "q = (1/7, 1/5, 0)", "equivalent_wavevectors": 4, "frequency_cm-1": 56, "speed_km_per_s": 4.9, "lifetime_ps": 7.0, "percent_of_heat": 2.9}, {"branch": 4, "at": "q = (1/7, 0, 1/5)", "equivalent_wavevectors": 4, "frequency_cm-1": 59, "speed_km_per_s": 5.2, "lifetime_ps": 5.8, "percent_of_heat": 2.7}, {"branch": 3, "at": "q = (0, 1/5, 0)", "equivalent_wavevectors": 2, "frequency_cm-1": 39, "speed_km_per_s": 5.8, "lifetime_ps": 9.6, "percent_of_heat": 2.6}, {"branch": 2, "at": "q = (1/7, 1/5, 1/5)", "equivalent_wavevectors": 8, "frequency_cm-1": 43, "speed_km_per_s": 3.4, "lifetime_ps": 7.6, "percent_of_heat": 2.6}, {"branch": 3, "at": "q = (0, 0, 1/5)", "equivalent_wavevectors": 2, "frequency_cm-1": 37, "speed_km_per_s": 5.2, "lifetime_ps": 10, "percent_of_heat": 2.5}, {"branch": 2, "at": "q = (0, 1/5, 0)", "equivalent_wavevectors": 2, "frequency_cm-1": 19, "speed_km_per_s": 2.9, "lifetime_ps": 35, "percent_of_heat": 2.4}, {"branch": 1, "at": "q = (1/7, 1/5, 1/5)", "equivalent_wavevectors": 8, "frequency_cm-1": 37, "speed_km_per_s": 2.9, "lifetime_ps": 9.8, "percent_of_heat": 2.3}], "heat_capacity_weighted_anharmonic_linewidth_percent_of_frequency": 4.2, "cubic_forces_at_classical_thermal_displacements_percent_of_harmonic": 22, "four_phonon_percent_of_heat_carrying_phonons_scattering": 8, "tunnelling_percent_of_conductivity": 23}, "structure": {"cell": {"a": 5.94, "b": 10.328, "c": 9.613}, "sites": [["Sr", "4c", 0.25, 0, 0.0925], ["Sr", "8e", 0.1127, 0.1532, 0.4094], ["Mg", "4d", 0.6576, 0.25, 0.25], ["Ge", "4c", 0.25, 0, 0.7681], ["N", "8e", 0.0152, 0.0839, 0.6641], ["N", "8e", 0.1175, 0.6364, 0.6284]], "relaxed_in": "r²SCAN", "starting_structure": "a measured one from the Crystallography Open Database"}, "ground_state": {"method": "r²SCAN", "program": "dft", "energy_above_hull_meV_per_atom": 0, "magnetic_order": "none"}, "notes_on_the_results": {"notes": ["The conductivity would be 7% higher without four-phonon scattering, and unchanged in the relaxation-time approximation.", "Our own correction for the longest sound waves, which phono3py's mesh samples poorly, gives 13% of the conductivity.", "The grains' walls are taken to scatter every phonon. The conductivity in grains includes 0.48 W/(m K) of tunnelling, which was calculated again with the walls' scattering added to the modes' widths. The values by axis within one grain include tunnelling.", "Tunnelling isn't calculated again for the mean values without four-phonon scattering and with one isotope of each element, but is held at 0.48 W/(m K).", "By the fitted force constants, the lowest optical mode at Γ is 40 cm⁻¹, with 74% of its kinetic energy on Sr (52% on Sr2 and 21% on Sr1) and 12% on Ge; and the lowest mode of the waves that double the cell, at q = (0, 0, 1/2), is 37 cm⁻¹, moving the atoms mostly along b, with 67% of its kinetic energy on Sr (45% on Sr2 and 22% on Sr1), 16% on Ge and 12% on N. Under 40 cm⁻¹ the fit can be off by tens of cm⁻¹, and can hide a weak instability. A mode can be low because its atoms are heavy, so these shares needn't show which atom is held most loosely.", "At 600 K its phonons are strongly damped. Heat then also shifts their frequencies, which is left out, and can change the value by a third or more.", "A separate calculation of its harmonic spectrum, by frozen waves, found no imaginary mode at its own wavevectors."]}, "run_times": {"this_property": ["Drawing of randomly displaced supercells: 2 s on 4 vCPUs (Intel Xeon).", "r²SCAN single point, 44 runs: from 25 s (144 atoms, 4 k-points) to 2.4 min (180 atoms, 9 k-points) on 16 vCPUs (AMD EPYC), summing to 35 min.", "r²SCAN DFPT permittivity and Born charges with their ground state (36 atoms, 24 k-points, further k-points of its own for the field's response): 1.9 min on 16 vCPUs (AMD EPYC).", "phono3py and FourPhonon, phonon Boltzmann transport with three-phonon scattering and randomly sampled four-phonon processes, after a fit of force constants to given forces (36 atoms, 175 three-phonon q-points): 6.1 min on 16 vCPUs (AMD EPYC).", "Together these used 12 vCPU-hours."]}}